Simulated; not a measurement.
{"formula": "Li4CaB10O16(OH)4", "space_group": "Pnc2", "property": "refractive index and optical absorption", "method": {"name": "r²SCAN by independent particles, moved to HSE06's gap, without excitons, local fields, phonons or spin–orbit coupling", "program": "dft", "known_error": "In our tests on 54 crystals with direct gaps over 1.2 eV, it missed the refractive index measured below the gap by 3% on average, while Abbe numbers were about a quarter too high, and absorption near the edge was often only half the measured."}, "notes": ["The onsets share the error of HSE06's gap. In our tests on 19 crystals other than halides to which it gave over 6 eV, HSE06 missed the measured gap, mostly an edge of absorption, by 0.65 eV on average, and was usually too narrow.", "The remaining notes are on the crystal's structure and ground state.", "The gap in r²SCAN is typically 20 to 30% too narrow, by our tests."], "structure": {"cell": {"a": 8.284, "b": 8.793, "c": 9.335}, "sites": [["Li", "4c", 0.1767, 0.057, 0], ["Li", "4c", 0.3246, 0.5464, 0.1907], ["Ca", "2a", 0, 0, 0.372], ["H", "4c", 0.3194, 0.1211, 0.3649], ["H", "4c", 0.3147, 0.6475, 0.7686], ["B", "2a", 0, 0, 0.7206], ["B", "2b", 0.5, 0, 0.9676], ["B", "4c", 0.0714, 0.7484, 0.608], ["B", "4c", 0.1821, 0.225, 0.752], ["B", "4c", 0.3165, 0.7231, 0.4516], ["B", "4c", 0.4304, 0.2399, 0.0945], ["O", "4c", 0.0665, 0.1811, 0.1611], ["O", "4c", 0.0976, 0.5976, 0.1191], ["O", "4c", 0.1016, 0.0932, 0.8077], ["O", "4c", 0.1779, 0.6606, 0.5354], ["O", "4c", 0.2193, 0.1753, 0.3747], ["O", "4c", 0.2441, 0.6685, 0.8481], ["O", "4c", 0.3257, 0.1752, 0.6744], ["O", "4c", 0.3944, 0.0925, 0.0641], ["O", "4c", 0.399, 0.5996, 0.3815], ["O", "4c", 0.4277, 0.6935, 0.051]], "relaxed_in": "r²SCAN", "starting_structure": "a calculated one from the Materials Project"}, "values": {"refractive_index_at_long_wavelengths": 1.58, "electronic_permittivity": 2.48, "refractive_index_at_589_nm": 1.59, "refractive_index_at_589_nm_by_polarisation": {"along a": 1.59, "along b": 1.6, "along c": 1.57}, "birefringence_at_long_wavelengths": 0.029, "birefringence_at_589_nm": 0.03, "abbe_number": 88, "onset_of_direct_absorption_at_1_per_μm_eV": 7.41, "onset_above_band_gap_eV": 0.56, "onset_of_direct_absorption_at_10_per_μm_eV": 8.83, "direct_absorption_at_589_nm_per_μm": 0, "efficiency_of_an_ideal_solar_cell_0.5_μm_thick_by_direct_absorption_percent": 0.0}, "ground_state": {"method": "r²SCAN", "program": "dft", "energy_above_hull_meV_per_atom": 2, "magnetic_order": "none"}, "notes_on_the_results": {"notes": ["Every transition is moved up by 1.23 eV, which makes the least direct gap 6.85 eV, as in HSE06. That is also its band gap.", "The transition across r²SCAN's least direct gap, at Γ, is weak: its Kane energy 2|p|²/m is 0.10 eV, as a mean over polarisations (0.30 along a, 0.00 along b and 0.00 along c). The first transition at that point whose mean Kane energy is 1 eV or more lies 2.47 eV higher.", "Direct absorption that is under 1 per μm, but can still matter in a thick piece, begins at the least direct gap of 6.85 eV.", "Some polarisation reaches 1 per μm at 7.30 eV, and at 7.59 eV all of them do, a spread of 0.29 eV. By axis, it is first reached at 7.42 eV along a, 7.30 eV along b and 7.59 eV along c.", "Up to 14 eV, the mean ε₂, smoothed by 0.1 eV, has a peak of 2.4 at 10.9 eV."]}, "run_times": {"this_property": ["HSE06 single point with band energies (78 atoms, 8 k-points, bands at 4 k-points): 51 s on 16 vCPUs (AMD EPYC).", "r²SCAN single point with independent-particle optics (78 atoms, 36 k-points, 370 bands, k·p interpolation between the k-points): 91 s on 16 vCPUs (AMD EPYC).", "r²SCAN single point with independent-particle optics (78 atoms, 36 k-points, 1 k-point for the optics, 139 empty bands): 54 s on 16 vCPUs (AMD EPYC).", "Together these used 52 vCPU-minutes."]}}